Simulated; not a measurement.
{"formula": "CaPd4Zn8", "space_group": "I4/mmm", "property": "orbital make-up of the electronic states", "method": {"name": "r²SCAN, with Löwdin's projections of the states", "program": "our DFT code", "known_error": "In our tests on 61 crystals, our DFT code and VASP agreed within 0.05 eV on a centre and 1 point on a share nine times in ten, but another choice of orbitals often changes a share by 10 to 60% of itself, and typically moves a centre by 0.1 eV, or by 0.3 for an early metal's d and 0.7 for a metal's p."}, "notes": ["Our DFT code projects the states on free atoms' orbitals, made orthogonal by Löwdin's method, and our own script averages over energy, so counts and shares are approximate.", "A shell's centre is the mean energy of the middle 80% of its filled states, over all its element's atoms, and its marks are the means around their 10% and 90% points. Its count includes its share of the bonds, so a formally empty shell has one too.", "In our tests against measurement (in arXiv:1505.05245 and arXiv:2007.11150), r²SCAN put the d states of Zn and Cd 1.6 to 3.2 eV too high.", "Energies are from the Fermi level, and states are counted down to −12 eV, or −17 for Zn 3d. A shell may have gaps between its marks, so its centre is a mean and needn't be a level. Weight in a distant band can pull a mark far out, and the centre too.", "Densities of states are of both spins, and are converged to about 5%, except beside narrow peaks and in dips. Those at the Fermi level are averaged over about 0.1 eV, so beside a steep edge they take in its tail.", "The empty d shell of Ca is projected on for the shares, and not for the counts.", "The d shell of Ca is wide enough to take in part of the neighbours' states, so its weight at the Fermi level can be too high."], "caution": "Some of these results are doubtful; see the notes after them.", "values": {"filled_shells": {"Pd 4d": {"electrons_per_atom": 9.6, "centre_eV": -3.47, "lower_mark_eV": -5.4, "upper_mark_eV": -2.1}, "Zn 3d": {"electrons_per_atom": 10.0, "centre_eV": -7.52, "lower_mark_eV": -8.0, "upper_mark_eV": -7.0}}, "states_at_the_fermi_level_per_eV_per_atom": 0.39, "mean_states_per_eV_per_atom_in_ranges_from_the_fermi_level": {"−1.5 to 0 eV": 0.31, "−0.3 to 0 eV": 0.37, "0 to 0.3 eV": 0.38, "0 to 1.5 eV": 0.37}, "shares_at_the_fermi_level_percent": {"Pd 4d": 14, "Ca 3d": 11, "Zn 3d": 1, "the rest": 73}, "states_at_the_fermi_level_per_eV_per_atom_of_its_element": {"Ca 3d": 0.57, "Pd 4d": 0.18, "Zn 3d": 0.008}}, "structure": {"cell": {"a": 8.679, "c": 5.455}, "sites": [["Ca", "2a", 0, 0, 0], ["Pd", "8f", 0.25, 0.25, 0.25], ["Zn", "8i", 0.3462, 0, 0], ["Zn", "8j", 0.2792, 0.5, 0]], "relaxed_in": "r²SCAN", "starting_structure": "a calculated one from the Alexandria database"}, "ground_state": {"method": "r²SCAN", "program": "our DFT code", "energy_above_hull_meV_per_atom": 43, "magnetic_order": "none"}, "notes_on_the_results": {"notes": ["Within 1.5 eV of the Fermi level the density of states, per eV and atom and averaged over about 0.1 eV, is highest (0.40) at +0.50 eV. Within 1.5 eV of the Fermi level it is lowest (0.25) at −0.95 eV.", "The rest of the states lies in shells that aren't named, such as most elements' outer s, or in no orbital, as between the atoms. At the Fermi level it is so large that the named shells are a poor description. Most metals' empty p shells aren't projected on, so their neighbours' counts and shares take in part of that weight."]}, "run_times": {"this_property": ["Our DFT code, r²SCAN single point with density of states, 2 runs (13 atoms, 8×8×8 k-mesh, 14×14×14 k-mesh for the density of states): 35 to 37 s each on 16 vCPUs (AMD EPYC).", "Of these, the runs added for the analysis of the shells (methods run: r²SCAN) used 9.3 vCPU-minutes.", "Of these, the runs added for the analysis of the Fermi level (methods run: r²SCAN) used 9.9 vCPU-minutes.", "A calculation may also rest on runs that weren't added for it."]}}